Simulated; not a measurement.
{"material": "amorphous SiO₂/largely crystalline HfO₂ with an oxide layer of 75% Al and 25% Nb", "family": "dipole layers between amorphous silica and largely crystalline hafnia", "design": {"dopant": "Nb", "codopant": "Al", "share": 75}, "added_cations_1e14_per_cm2": {"Al": 5.44, "Nb": 1.81}, "method": "Learned potentials made this structure. NEP89 quenched the two films, and PET-MAD relaxed them, and then, with every mass set to 25 u, melted the middle of the stack at 5000 K, held it at 3200 K for 4.5 ps, cooled it to 1400 K in 9 ps and then to 100 K, and relaxed it. r²SCAN at 500 eV (PAW, Γ point, dipole correction) then relaxed it for up to 12 steps, towards 0.12 eV/Å. Atoms tagged 0 stayed where the potentials put them, and those tagged 2 moved as one body. The undoped stacks' and crystalline oxides' values were calculated beforehand in the DFT code, with the same PAW files. A threshold shift is the vacuum step of a blank, which is the same stack with a layer of HfO₂, less this stack's.", "check_against_measurements": "This method missed its check: for six elements, differences between mean shifts were 0.32 V off, where 0.25 was allowed and predicting no change gives 0.44. That supports a large change's direction, and not its size. The other quantities are unchecked. Measured with Al alone, in other stacks: +40 mV for each 10¹⁴/cm² (Suarez-Segovia et al., IEEE Electron Device Letters), and +0.12 V for 0.56 nm of its oxide (Zheng et al., IEEE Transactions on Electron Devices, 2022). No measured shift was compared for Nb.", "limits": "There is no silicon channel, gate metal or fixed charge, and the layer was put at the interface by hand. The potentials have no explicit long-range electrostatics. PET-MAD's energies favour large dipoles more than r²SCAN's do, so it probably exaggerates differences between layers. The slab's free faces can set its gap. The melt's height is fixed by an assumed volume for each oxide, which the added thickness mostly repeats.", "note": "This is one small glass. Its step scatters from glass to glass by 0.6 to 1.2 V, depending on the layer, so only the mean of many is a prediction. A state's shares are as the DFT code divides it among the atoms, and another division would give other shares.", "zero_of_the_shifts": "The blank only adds HfO₂ to HfO₂, which should shift nothing, yet its vacuum step lies 0.26 ± 0.05 V from that of the stack with no layer, for an unknown cause. So the zero of these shifts is unsure by about that much, and those from the blank were mostly more negative than the measured ones.", "threshold_shift_of_all_cells_V": {"mean": 0.291, "standard_error": 0.074, "cells": 128, "mean_from_the_stack_with_no_layer": 0.556}, "r2SCAN": {"vacuum_step_hafnia_less_silica_eV": -2.842, "slab_gap_eV": 3.691, "highest_filled_state_shares": {"O": 0.96, "Si": 0.04, "Hf": 0.0, "Al": 0.0, "Nb": 0.0}, "lowest_empty_state_shares": {"O": 0.35, "Si": 0.0, "Hf": 0.19, "Al": 0.01, "Nb": 0.45}, "threshold_shift_V": 1.816, "largest_force_left_eV_per_angstrom": 0.07, "dopants": {"Al": {"effective_coordination_number": 4.17, "oxygen_bond_angstrom": 1.801, "share_of_its_oxygens_on_Si": 0.25, "share_of_its_oxygens_on_Hf": 0.65}, "Nb": {"effective_coordination_number": 4.48, "oxygen_bond_angstrom": 1.911, "share_of_its_oxygens_on_Si": 0.2, "share_of_its_oxygens_on_Hf": 0.7}}, "Si_O_Si_bridges": 43, "oxygens_on_one_Si": 10, "O_O_bonds": 0}, "structure_from_the_learned_potentials": {"cell_angstrom": [10.5, 10.5, 29.0], "elements": "O Si O Si O O O O O O Si O Si O O O O Si O Si O O O Si O O Si O O O O Si Si Si O O Si O Si O O O O O O O Si Si Si O Si O Si Si O Si O O O O Si O Si Si O O O O O O Si O O Hf O O O O O O O Hf O O Hf O O Hf Hf Hf Hf O O O O O Hf O O O O O Hf O Hf Hf Hf O Hf O Hf Hf O O O Hf O Hf Hf O O O O Hf O O O O O O Hf O O Hf O O Hf O O Hf Hf O O O O O Al Al Al O Al O Nb O O Al O Nb O O O O Al O O O", "tags": "1000110001011011010110111001100111110001110011100010011110000100000001001121121222111222111222112121122121211221121121122122122221122211211222111111111111111111111111", "positions_angstrom": [[1.243, 3.428, 10.25], [8.499, 0.38, 6.545], [6.005, 5.307, 8.137], [9.253, 5.872, 7.08], [5.259, 9.902, 13.911], [7.054, 4.083, 10.037], [2.183, 1.842, 8.326], [8.112, 10.235, 7.988], [0.698, 2.908, 6.405], [6.31, 8.862, 9.184], [9.8, 2.844, 7.252], [9.982, 5.577, 10.468], [1.006, 2.045, 9.463], [5.594, 0.103, 7.518], [4.618, 0.576, 11.602], [8.839, 3.298, 11.934], [1.512, 9.627, 7.994], [6.228, 7.849, 10.431], [10.091, 1.973, 8.589], [9.097, 6.812, 9.971], [4.758, 3.079, 10.11], [7.318, 10.379, 5.533], [6.495, 0.995, 9.857], [5.483, 1.785, 10.898], [6.168, 8.882, 11.686], [7.854, 5.862, 6.247], [1.434, 7.113, 6.23], [9.651, 10.077, 12.281], [2.728, 8.359, 9.946], [1.994, 0.681, 5.965], [9.397, 4.352, 7.618], [9.549, 8.452, 12.33], [0.537, 0.439, 12.004], [10.013, 3.158, 13.018], [0.167, 0.08, 15.038], [4.863, 6.927, 10.507], [5.011, 2.874, 6.33], [5.503, 6.865, 6.03], [4.252, 7.87, 6.037], [7.513, 6.874, 10.378], [1.056, 8.421, 16.368], [0.92, 0.76, 10.469], [9.069, 6.907, 8.343], [4.816, 9.271, 5.322], [9.777, 8.076, 10.766], [2.349, 6.141, 11.303], [7.334, 3.832, 11.636], [2.5, 8.381, 8.386], [2.096, 2.129, 6.721], [8.59, 2.023, 6.522], [3.373, 7.379, 11.078], [5.71, 4.23, 5.749], [5.738, 3.947, 9.013], [7.677, 6.332, 13.598], [7.164, 5.171, 12.558], [4.899, 9.614, 12.385], [2.985, 10.095, 18.286], [1.685, 7.072, 7.85], [0.053, 6.23, 6.112], [9.991, 10.393, 6.239], [1.025, 9.971, 6.464], [6.354, 2.581, 12.042], [6.66, 10.376, 8.7], [6.28, 5.552, 6.536], [3.852, 8.416, 7.504], [5.303, 1.534, 5.448], [3.381, 3.003, 6.296], [5.571, 2.79, 7.874], [1.128, 8.597, 5.636], [1.644, 10.094, 12.822], [5.718, 0.02, 5.895], [2.946, 6.941, 5.545], [3.817, 2.508, 18.308], [9.888, 1.497, 19.524], [6.421, 9.259, 21.859], [2.593, 5.21, 17.913], [2.905, 10.095, 15.275], [6.418, 4.012, 21.86], [0.51, 4.522, 12.815], [8.171, 3.686, 23.671], [8.171, 8.937, 23.672], [4.669, 5.126, 22.153], [5.103, 1.453, 15.947], [6.455, 3.226, 17.181], [0.413, 5.96, 14.267], [9.919, 9.26, 21.855], [1.177, 1.244, 23.618], [8.169, 10.375, 22.145], [0.915, 3.967, 17.835], [2.876, 1.252, 19.466], [10.001, 1.696, 15.991], [9.923, 1.286, 21.664], [4.671, 1.244, 23.618], [2.917, 4.013, 21.861], [1.041, 0.104, 19.991], [8.15, 0.78, 16.248], [4.671, 10.374, 22.146], [6.504, 0.573, 18.188], [1.168, 3.684, 23.678], [9.56, 8.348, 18.724], [3.973, 4.124, 15.704], [6.42, 6.536, 21.669], [2.919, 7.79, 23.25], [1.136, 5.297, 20.052], [2.919, 2.537, 23.246], [7.931, 4.19, 18.34], [9.92, 2.54, 23.246], [2.391, 6.636, 14.451], [1.052, 9.256, 18.16], [1.165, 8.937, 23.672], [1.17, 5.124, 22.153], [10.054, 6.601, 19.552], [6.62, 8.553, 18.784], [2.922, 1.29, 21.658], [8.076, 5.596, 19.989], [2.96, 6.348, 19.54], [4.666, 3.684, 23.674], [6.185, 6.756, 19.586], [6.25, 7.432, 16.378], [9.923, 4.009, 21.859], [8.163, 1.247, 23.616], [1.023, 5.123, 15.974], [1.176, 6.496, 23.622], [1.168, 10.376, 22.145], [1.413, 7.672, 19.302], [2.924, 6.54, 21.666], [2.918, 9.264, 21.863], [9.919, 6.536, 21.668], [8.172, 6.496, 23.624], [6.707, 5.926, 17.804], [8.172, 9.647, 17.843], [6.418, 1.286, 21.66], [4.671, 8.934, 23.672], [6.421, 7.788, 23.25], [10.072, 0.254, 17.877], [8.23, 0.146, 20.018], [9.92, 7.792, 23.248], [4.346, 7.844, 19.31], [4.824, 0.242, 19.988], [6.418, 2.539, 23.243], [8.172, 5.126, 22.151], [4.67, 6.493, 23.628], [5.213, 9.261, 16.729], [9.758, 5.263, 18.092], [1.148, 2.57, 19.386], [8.96, 5.817, 14.452], [4.843, 9.459, 18.542], [1.028, 4.974, 11.005], [6.688, 1.172, 19.849], [9.447, 2.83, 17.798], [4.626, 2.96, 16.829], [8.221, 7.702, 12.876], [3.025, 5.695, 15.955], [3.708, 8.455, 12.285], [0.202, 7.896, 13.442], [6.688, 1.514, 16.723], [6.448, 6.675, 14.596], [1.41, 9.331, 14.605], [4.723, 5.372, 20.032], [0.418, 1.884, 12.713], [4.244, 6.858, 16.633], [7.765, 2.671, 19.667], [4.613, 10.317, 15.434], [9.564, 3.01, 14.564], [1.22, 2.477, 16.61], [7.945, 8.419, 16.387]]}, "structure_after_r2SCAN": {"cell_angstrom": [10.5, 10.5, 29.0], "elements": "O Si O Si O O O O O O Si O Si O O O O Si O Si O O O Si O O Si O O O O Si Si Si O O Si O Si O O O O O O O Si Si Si O Si O Si Si O Si O O O O Si O Si Si O O O O O O Si O O Hf O O O O O O O Hf O O Hf O O Hf Hf Hf Hf O O O O O Hf O O O O O Hf O Hf Hf Hf O Hf O Hf Hf O O O Hf O Hf Hf O O O O Hf O O O O O O Hf O O Hf O O Hf O O Hf Hf O O O O O Al Al Al O Al O Nb O O Al O Nb O O O O Al O O O", "tags": "1000110001011011010110111001100111110001110011100010011110000100000001001121121222111222111222112121122121211221121121122122122221122211211222111111111111111111111111", "positions_angstrom": [[1.244, 3.507, 10.17], [8.499, 0.38, 6.545], [6.005, 5.307, 8.137], [9.253, 5.872, 7.08], [5.376, 9.943, 13.875], [7.07, 4.084, 10.012], [2.183, 1.842, 8.326], [8.112, 10.235, 7.988], [0.698, 2.908, 6.405], [6.303, 8.855, 9.154], [9.8, 2.844, 7.252], [10.008, 5.714, 10.529], [1.009, 2.09, 9.436], [5.594, 0.103, 7.518], [4.634, 0.622, 11.613], [8.896, 3.312, 11.833], [1.512, 9.627, 7.994], [6.226, 7.858, 10.404], [10.091, 1.973, 8.589], [9.084, 6.886, 9.956], [4.769, 3.106, 10.129], [7.318, 10.379, 5.533], [6.5, 0.999, 9.857], [5.512, 1.811, 10.895], [6.191, 8.912, 11.644], [7.854, 5.862, 6.247], [1.434, 7.113, 6.23], [9.641, 10.205, 12.24], [2.734, 8.38, 9.95], [1.994, 0.681, 5.965], [9.397, 4.352, 7.618], [9.518, 8.584, 12.238], [0.554, 0.519, 12.001], [10.043, 3.233, 12.947], [0.267, 0.058, 15.004], [4.86, 6.946, 10.519], [5.011, 2.874, 6.33], [5.503, 6.865, 6.03], [4.252, 7.87, 6.037], [7.502, 6.874, 10.373], [1.256, 8.549, 16.377], [0.948, 0.848, 10.484], [9.069, 6.907, 8.343], [4.816, 9.271, 5.322], [9.697, 8.228, 10.668], [2.356, 6.2, 11.363], [7.377, 3.846, 11.596], [2.5, 8.381, 8.386], [2.096, 2.129, 6.721], [8.59, 2.023, 6.522], [3.389, 7.431, 11.09], [5.71, 4.23, 5.749], [5.738, 3.947, 9.013], [7.718, 6.408, 13.502], [7.227, 5.184, 12.532], [4.95, 9.661, 12.356], [3.051, 10.466, 18.12], [1.685, 7.072, 7.85], [0.053, 6.23, 6.112], [9.991, 10.393, 6.239], [1.025, 9.971, 6.464], [6.403, 2.6, 12.033], [6.66, 10.376, 8.7], [6.28, 5.552, 6.536], [3.852, 8.416, 7.504], [5.303, 1.534, 5.448], [3.381, 3.003, 6.296], [5.571, 2.79, 7.874], [1.128, 8.597, 5.636], [1.672, 10.148, 12.767], [5.718, 0.02, 5.895], [2.946, 6.941, 5.545], [3.897, 2.869, 18.069], [9.985, 1.843, 19.325], [6.486, 9.662, 21.669], [2.548, 5.596, 17.716], [3.005, 10.243, 15.12], [6.483, 4.416, 21.67], [0.556, 4.562, 12.716], [8.236, 4.089, 23.481], [8.236, 9.341, 23.482], [4.734, 5.53, 21.964], [5.171, 1.757, 15.728], [6.538, 3.564, 16.909], [0.438, 6.105, 14.027], [9.984, 9.664, 21.666], [1.242, 1.647, 23.429], [8.234, 10.778, 21.956], [0.925, 4.215, 17.531], [2.953, 1.641, 19.254], [10.114, 1.755, 15.778], [9.988, 1.689, 21.475], [4.736, 1.647, 23.428], [2.982, 4.417, 21.671], [1.112, 0.502, 19.816], [8.201, 1.009, 16.064], [4.736, 10.777, 21.957], [6.587, 0.963, 18.003], [1.233, 4.087, 23.489], [9.624, 8.688, 18.559], [4.0, 4.516, 15.537], [6.485, 6.94, 21.479], [2.984, 8.193, 23.06], [1.199, 5.674, 19.894], [2.984, 2.94, 23.056], [7.992, 4.535, 18.111], [9.985, 2.943, 23.057], [2.313, 7.121, 14.392], [1.126, 9.578, 18.027], [1.23, 9.34, 23.483], [1.235, 5.528, 21.963], [10.117, 6.926, 19.352], [6.68, 8.945, 18.716], [2.987, 1.694, 21.469], [8.147, 5.966, 19.789], [3.003, 6.714, 19.355], [4.73, 4.087, 23.484], [6.246, 7.114, 19.402], [6.29, 7.732, 16.163], [9.988, 4.412, 21.67], [8.228, 1.65, 23.426], [1.108, 5.298, 15.706], [1.241, 6.9, 23.433], [1.234, 10.78, 21.956], [1.468, 8.061, 19.239], [2.989, 6.943, 21.476], [2.983, 9.668, 21.674], [9.984, 6.939, 21.479], [8.237, 6.899, 23.434], [6.751, 6.285, 17.617], [8.206, 9.962, 17.683], [6.483, 1.69, 21.47], [4.736, 9.337, 23.482], [6.486, 8.191, 23.061], [10.134, 0.561, 17.711], [8.298, 0.555, 19.834], [9.985, 8.196, 23.058], [4.396, 8.201, 19.133], [4.892, 0.628, 19.804], [6.483, 2.942, 23.054], [8.237, 5.529, 21.961], [4.735, 6.897, 23.438], [5.304, 9.596, 16.624], [9.826, 5.585, 17.879], [1.234, 2.94, 19.165], [9.027, 5.937, 14.354], [4.903, 9.809, 18.401], [1.052, 5.036, 10.945], [6.755, 1.575, 19.652], [9.52, 3.119, 17.615], [4.706, 3.298, 16.577], [8.216, 7.796, 12.796], [3.043, 6.072, 15.837], [3.743, 8.516, 12.286], [0.189, 8.014, 13.285], [6.774, 1.842, 16.5], [6.489, 6.782, 14.486], [1.576, 9.315, 14.513], [4.767, 5.745, 19.85], [0.468, 1.939, 12.772], [4.287, 7.202, 16.509], [7.757, 3.097, 19.467], [4.688, 10.59, 15.302], [9.541, 3.16, 14.474], [1.272, 2.656, 16.402], [7.985, 8.677, 16.268]]}, "run_times": ["melt and quench of 2 cells with the learned potential PET-MAD, 64 runs (166 atoms): 2,433 to 7,485 s each on 4 vCPUs (AMD EPYC, Intel Xeon).", "r²SCAN relaxation, 128 runs (166 atoms): 93 to 1,123 s each on 16 vCPUs (AMD EPYC, Intel Xeon).", "HSE06 single point, 4 runs (166 atoms): 483 to 681 s each on 16 vCPUs (AMD EPYC)."]}